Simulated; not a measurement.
{"formula": "FeCm3O6", "space_group": "Cmc2_1", "property": "magnetic ground state among collinear orders", "method": {"name": "r²SCAN+U (U = 2.5 eV on Fe)", "program": "dft", "known_error": "On oxides and halides with a U in our tests, it told rightly whether a magnet has a net moment or is an antiferromagnet in 158 of 184, missed measured ordered moments by 0.3 μB on average, and gave an order to 10 of 11 that really have none."}, "notes": ["The moments are spins alone, and a site's is that within a sphere whose radius is about 0.4 of its atom's shortest bond.", "A label such as Cm1 counts that element's sites, in the structure's order.", "The values with spin–orbit coupling rest on a further run, with no atom moved and the spins started along c. All the others leave it out.", "Nearly all the compounds of Cm from which the hull is built are copies of like elements' compounds, so a missing competing phase is likelier than usual.", "The fillings of the 5f orbitals in these states weren't compared, so some of the difference between them may not be a coupling of the spins.", "In our tests on oxides, the gap in r²SCAN with a U missed measured ones by 0.5 eV on average, and was about as often too wide as too narrow.", "With spin–orbit coupling a gap in r²SCAN+U is usually too narrow, so it needn't be nearer the real one than the gap without."], "caution": "Some of these results are doubtful; see the notes after them.", "values": {"magnetic_order": "antiferromagnetic", "kind_of_order_is_decided_in_this_method": true, "net_moment_μB_per_formula_unit": 0.0, "site_moments_μB": {"Fe": [3.71, -3.71], "Cm1": [6.38, -6.38], "Cm2": [6.3, -6.3], "O1": [0.16, -0.16], "O2": [0.13, -0.13], "O3": [0.17, -0.17]}, "with_spin_orbit": {"sizes_of_spin_moments_μB": {"Fe": 3.7, "Cm": 6.14, "O": {"from": 0.01, "to": 0.17}}}, "without_it_on_the_same_k_points": {"sizes_of_spin_moments_μB": {"Fe": 3.71, "Cm": 6.33, "O": {"from": 0.01, "to": 0.17}}}, "list_of_orders": [{"order": "the ground state's order (spins opposed in all of the Cm2–Fe pairs at 3.33 Å, all of the Cm1–Fe pairs at 3.35 Å, all of the Cm2–Fe pairs at 3.65 Å, all of the Cm1–Cm1 pairs at 3.68 Å, all of the Cm1–Fe pairs at 3.98 Å, none of the Cm2–Cm2 pairs at 4.46 Å and all at 5.11 Å)", "energy_meV_per_magnetic_atom": -57}, {"order": "spins opposed in all of the Cm2–Fe pairs at 3.33 Å, half of the Cm1–Fe pairs at 3.35 Å, all of the Cm2–Fe pairs at 3.65 Å, all of the Cm1–Cm1 pairs at 3.68 Å, half of the Cm1–Fe pairs at 3.98 Å, none of the Cm2–Cm2 pairs at 4.46 Å and none at 5.11 Å", "energy_meV_per_magnetic_atom": -57}, {"order": "spins opposed in all of the Cm2–Fe pairs at 3.33 Å, none of the Cm1–Fe pairs at 3.35 Å, all of the Cm2–Fe pairs at 3.65 Å, none of the Cm1–Cm1 pairs at 3.68 Å, none of the Cm1–Fe pairs at 3.98 Å, none of the Cm2–Cm2 pairs at 4.46 Å and none at 5.11 Å", "energy_meV_per_magnetic_atom": -56}, {"order": "Cm opposed to Fe (spins opposed in all of the Cm2–Fe pairs at 3.33 Å, all of the Cm1–Fe pairs at 3.35 Å, all of the Cm2–Fe pairs at 3.65 Å, none of the Cm1–Cm1 pairs at 3.68 Å, all of the Cm1–Fe pairs at 3.98 Å, none of the Cm2–Cm2 pairs at 4.46 Å and none at 5.11 Å)", "energy_meV_per_magnetic_atom": -52}, {"order": "parallel spins", "energy_meV_per_magnetic_atom": 0}]}, "structure": {"cell": {"a": 9.129, "b": 11.439, "c": 5.575}, "sites": [["Fe", "4a", 0, 0.1925, 0], ["Cm", "4a", 0, 0.396, 0.423], ["Cm", "8b", 0.1917, 0.1059, 0.4678], ["O", "4a", 0, 0.0405, 0.1409], ["O", "4a", 0, 0.2164, 0.6656], ["O", "8b", 0.1569, 0.262, 0.1722], ["O", "8b", 0.1598, 0.4857, 0.6966]], "relaxed_in": "r²SCAN+U (U = 2.5 eV on Fe)", "starting_structure": "a guess, made by putting other elements into another crystal's structure, with its cell estimated from like compounds, by learned potentials and a fit to DFT's volumes"}, "ground_state": {"method": "r²SCAN+U", "program": "dft", "energy_above_hull_meV_per_atom": 1}, "notes_on_the_results": {"notes": ["By their coarse meshes of k-points, the list's energies can be several meV off.", "Spins are opposed in all of the Cm2–Fe pairs at 3.29 Å and in all of the Cm1–Fe pairs at 3.31 Å. The pairs that O bridges at over 140° are Cm–O–Cm at 5.09 Å (152°), all opposed.", "This is the lowest state found from 56 collinear starts. The list's distances and energies, per Fe or Cm atom, are from rougher runs with fewer k-points, on the structure relaxed from parallel spins. With the two compared states relaxed and with the full k-points, this state lies 60 meV per Fe or Cm atom below parallel spins. The list leaves out further states, from −54 up.", "The ground state's band edges weren't searched for again with spin–orbit coupling, so its gap with that may be too wide."]}}